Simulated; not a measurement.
{"step": "CH2OH* → CHOH* + H*", "face": "C54-TiSi₂(111)", "about": "Part of a network of reactions for the thermal atomic layer deposition of TiSi2 on itself. The slab was cut from the crystal at rev-vdW-DF2's lattice (a = 4.805, b = 8.267, c = 8.541 Å), and is 6.9 Å thick, with its lowest 42% of atoms held and Si outermost. In rev-vdW-DF2 it had the lowest surface energy of 26 endings of 9 low-index faces that aren't polar, each in its smallest cell, at chemical potentials midway between those of the film's equilibria with its two neighbouring solids. In rev-vdW-DF2's tests of this slab with Cl, CO and an adatom, a finer k-mesh than the energies' moved an energy of adsorption by up to 0.01 eV (1.1%), a wider cell (where the site was the same) by 0.006 eV (0.5%), and more held layers by 0.04 eV (3.5%), where the percentages are of those energies' mean size. The film is taken to be this form of the crystal, though it may grow in another, or be amorphous.", "method": "Plane-wave PAW DFT in our DFT code. rev-vdW-DF2 made the structures and vibrations, from starts that learned potentials proposed, and r²SCAN+rVV10, optB88-vdW and RPBE are single points on those structures. optB88-vdW is close kin to rev-vdW-DF2, so their agreement shows little, and RPBE has no dispersion, so it binds large fragments too weakly. A star marks what is adsorbed. Each fragment is alone in its cell on a clean face, where a film that grows is crowded and rough. Energies are electronic, with no zero-point energy unless they say so. The slab is Ti24Si48, with its lowest 30 atoms held, in a cell of 1.36 nm² by 22.5 Å, with a dipole correction. Its k-mesh is 2×2 shifted for structures and 3×3 for energies, which are extrapolated from a Gaussian smearing of 0.2 eV. Each energy had a search for lower electronic states. rev-vdW-DF2's also tested for a magnet, and the other methods have spin only where it found one. Wavenumbers are with the slab held still, so by the reduced mass the stretch of a bond to one of its atoms is too low, by up to about half where that atom is much the lighter. Reactants and products are each at their lowest found, and apart, from runs that aren't among those timed here. Atoms count as bonded within 1.22 times the sum of their covalent radii plus 0.1 Å, and hollows of different stacking aren't told apart.", "search": "The learned potential PET-MAD began 18 scans and 40 guesses with the bonds half made, and refined the lowest, which it also tried at 24 other places. Another learned potential climbed from 32 copies of the lowest tops. DFT tried 2 of the lowest paths, and a lower one may exist. Moves between sites and conformers are taken to be faster than the step. One calculator jumped between all these structures, which is the likely cause of any warning on its trajectory's energy.", "known_errors": ["Against 15 barriers of small molecules on Ru, Rh, Ir and NiAl, derived from measurements (three are those of functionals that match molecular beams, one of them RPBE), the mean absolute error was 0.41 eV (46% of the mean size) in rev-vdW-DF2, 0.50 (55%) in r²SCAN+rVV10, 0.35 (39%) in optB88-vdW and 0.16 (18%) in RPBE. On average rev-vdW-DF2 put the 7 from the gas 0.56 eV (77%) too low, the 5 splittings on the surface 0.29 eV (31%) too low and the 3 recombinations 0.28 eV (22%) too high. In rev-vdW-DF2, 29 differences between them of over 0.2 eV (0.87 on average) were 58% off, and 86% had the right sign. So rev-vdW-DF2 missed our pass mark (0.2 eV and 25%, with differences under 50% off and 85% right in sign). RPBE met it. Trends between faces are barely tested. No measured case had a halogen, a precursor or a large ligand, or was on Mo or a silicide.", "A random 162 steps were searched again on PET-MAD alone, about three times as hard and from another seed. In rev-vdW-DF2 its top was over 0.1 eV lower (about 14% of a typical barrier) in 24, and that much higher in 11. Only 10 of the lower ones were converged saddles that lead to the products, and those were at most 0.5 eV lower.", "As a test of the program alone, VASP made r²SCAN+rVV10 single points on the same structures for 1099 steps of smaller fragments without spin. Its barriers differed from our DFT code's by a mean 0.004 eV (0.6% of their mean size), and by at most 0.03."], "outcome": "The top is a saddle that was converged on DFT's forces, with a negative curvature along its mode. DFT relaxations from its two sides gave the structures before and after it. Those could stop at 0.05 eV/Å, so either may be a shelf and no true minimum.", "top_above_the_reactants_eV": {"rev-vdW-DF2": 0.86, "r²SCAN+rVV10": 0.93, "optB88-vdW": 0.93, "RPBE": 0.87, "range": "0.07 eV, 8% of their mean size (0.07 eV without RPBE)"}, "reaction_energy_eV": {"rev-vdW-DF2": 0.43, "r²SCAN+rVV10": 0.49, "optB88-vdW": 0.47, "RPBE": 0.63, "range": "0.20 eV, 40% of their mean size (0.06 eV without RPBE)", "signs": "agree"}, "rates": {"about": "By transition-state theory, at kT/h over the highest in free energy of the top and the two sides, with no tunnelling, diffusion or count of equivalent paths. Where two fragments meet, a constant is per site, and is to be multiplied by both coverages. The adsorbate's atoms vibrate harmonically on a rigid slab, with imaginary modes and those under 50 cm⁻¹ raised to that, which understates the entropy of what is loosely bound.", "°C": [200, 300, 400], "forward": {"rev-vdW-DF2_zero_point_change_to_the_top_eV": -0.16, "rev-vdW-DF2_prefactor_over_the_top_at_300_°C_per_s": "5.9e+12", "log10_rate_constant_per_s": {"rev-vdW-DF2": [5.3, 6.7, 7.6], "r²SCAN+rVV10": [4.6, 6.0, 7.1], "optB88-vdW": [4.5, 6.0, 7.1], "RPBE": [5.2, 6.5, 7.5], "range": [0.8, 0.7, 0.5], "range_without_RPBE": [0.8, 0.7, 0.5]}}, "backward": {"rev-vdW-DF2_zero_point_change_to_the_top_eV": -0.04, "rev-vdW-DF2_prefactor_over_the_top_at_300_°C_per_s": "1.8e+13", "log10_rate_constant_per_s": {"rev-vdW-DF2": [9.1, 9.9, 10.4], "r²SCAN+rVV10": [9.0, 9.8, 10.3], "optB88-vdW": [8.7, 9.6, 10.1], "RPBE": [11.1, 11.5, 11.8], "range": [2.4, 1.9, 1.7], "range_without_RPBE": [0.4, 0.3, 0.3]}}}, "in_rev-vdW-DF2": {"apart": {"CH2OH*": "C to 1 Si; O to 1 Ti", "CHOH*": "C to 1 Si and 1 Ti; O to 1 Ti", "H*": "H to 1 Si and 1 Ti"}, "along_the_path": {"before": {"eV_against_the_top_on_the_structures_mesh": -0.71, "parting_C1–H2_Å": 1.14, "bonded": "C to 1 Si and 1 Ti; H to 1 Ti"}, "top": {"eV_against_the_top_on_the_structures_mesh": 0.0, "parting_C1–H2_Å": 1.76, "bonded": "C to 1 Si and 1 Ti; H to 1 Si and 1 Ti"}, "after": {"eV_against_the_top_on_the_structures_mesh": -0.14, "parting_C1–H2_Å": 2.42, "bonded": "C to 1 Si and 1 Ti; H to 1 Si and 1 Ti"}}, "at_the_top": {"bonds_to_the_slab_Å": {"C1–Si(s)": [1.87], "C1–Ti(s)": [2.49], "H2–Si(s)": [1.82], "H2–Ti(s)": [1.83]}, "own_bonds_Å": {"C1–H3": 1.1, "C1–O4": 1.37, "O4–H5": 0.98}, "bader_charge_e": -1.06, "bader_charges_e": {"C1": -0.3, "H2": -0.31, "H3": 0.06, "O4": -1.05, "H5": 0.54}, "work_function_eV": {"clean": 4.68, "with_it": 4.69}, "d_band_centre_of_the_bonded_atoms_when_clean_eV": 1.13, "largest_move_of_a_slab_atom_Å": 0.31, "wavenumbers_cm-1": "720i 89 139 264 273 448 543 690 887 1069 1174 1348 1461 2999 3469", "structure_Å": "C1 0.00 0.00 1.31; H2 1.56 0.23 0.54; H3 0.66 -0.58 1.97; O4 -0.58 1.01 2.05; H5 -1.22 1.49 1.48; Ti(s) 0.66 0.84 -0.93; Si(s) -0.92 -1.07 0.08; Si(s) 2.60 -0.65 -0.67"}}, "run_times": ["a search for a fragment's poses with the learned potential PET-MAD (77 atoms): 128 s on 16 vCPUs (AMD EPYC).", "a search for a step's saddles with the learned potential PET-MAD (77 atoms): 960 s on 16 vCPUs (Intel Xeon).", "rev-vdW-DF2 search for a saddle and its ends in our DFT code, with the learned potential PET-MAD choosing the steps (77 atoms): 1,223 s on 16 vCPUs (Intel Xeon).", "rev-vdW-DF2 relaxation of a slab in our DFT code (72 atoms): 25 s on 16 vCPUs (AMD EPYC).", "rev-vdW-DF2 single point on a slab in our DFT code, with a search for lower electronic states, 3 runs (72 to 77 atoms): 15 to 199 s each on 16 vCPUs (AMD EPYC).", "r²SCAN+rVV10 single point on a slab in our DFT code, with a search for lower electronic states, 2 runs (72 to 77 atoms): 68 to 121 s each on 16 vCPUs (AMD EPYC).", "optB88-vdW single point on a slab in our DFT code, with a search for lower electronic states, 2 runs (72 to 77 atoms): 23 to 96 s each on 16 vCPUs (AMD EPYC, Intel Xeon).", "RPBE single point on a slab in our DFT code, with a search for lower electronic states, 2 runs (72 to 77 atoms): 31 to 36 s each on 16 vCPUs (AMD EPYC, Intel Xeon).", "searches for saddles and their ends with a learned potential, and not DFT (77 atoms): 29 s on one shared H100.", "rev-vdW-DF2 force constants of an adsorbate by finite differences in our DFT code (77 atoms): 469 s on 16 vCPUs (Intel Xeon)."]}